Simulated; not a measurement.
{"material": "amorphous SiO₂/largely crystalline HfO₂ with an oxide layer of 50% B and 50% Y", "family": "dipole layers between amorphous silica and largely crystalline hafnia", "design": {"dopant": "B", "codopant": "Y", "share": 50}, "added_cations_1e14_per_cm2": {"B": 3.63, "Y": 3.63}, "method": "Learned potentials made this structure. NEP89 quenched the two films, and PET-MAD relaxed them, and then, with every mass set to 25 u, melted the middle of the stack at 5000 K, held it at 3200 K for 4.5 ps, cooled it to 1400 K in 9 ps and then to 100 K, and relaxed it. r²SCAN at 500 eV (PAW, Γ point, dipole correction) then relaxed it for up to 12 steps, towards 0.12 eV/Å. Atoms tagged 0 stayed where the potentials put them, and those tagged 2 moved as one body. The undoped stacks' and crystalline oxides' values were calculated beforehand in the DFT code, with the same PAW files. A threshold shift is the vacuum step of a blank, which is the same stack with a layer of HfO₂, less this stack's.", "check_against_measurements": "This method missed its check: for six elements, differences between mean shifts were 0.32 V off, where 0.25 was allowed and predicting no change gives 0.44. That supports a large change's direction, and not its size. The other quantities are unchecked. No measured shift was compared for B. Measured with Y alone, in other stacks: −0.14 V for 0.1 nm of its oxide, and −0.22 V for 0.7 nm (Zheng et al., IEEE Transactions on Electron Devices, 2022).", "limits": "There is no silicon channel, gate metal or fixed charge, and the layer was put at the interface by hand. The potentials have no explicit long-range electrostatics. PET-MAD's energies favour large dipoles more than r²SCAN's do, so it probably exaggerates differences between layers. The slab's free faces can set its gap. The melt's height is fixed by an assumed volume for each oxide, which the added thickness mostly repeats.", "note": "This is one small glass. Its step scatters from glass to glass by 0.6 to 1.2 V, depending on the layer, so only the mean of many is a prediction. A state's shares are as the DFT code divides it among the atoms, and another division would give other shares.", "zero_of_the_shifts": "The blank only adds HfO₂ to HfO₂, which should shift nothing, yet its vacuum step lies 0.26 ± 0.05 V from that of the stack with no layer, for an unknown cause. So the zero of these shifts is unsure by about that much, and those from the blank were mostly more negative than the measured ones. This layer's mean shift is negative from the blank and positive from the stack with no layer, so the calculation doesn't show which way it moves a threshold.", "threshold_shift_of_all_cells_V": {"mean": -0.194, "standard_error": 0.08, "cells": 128, "mean_from_the_stack_with_no_layer": 0.071}, "r2SCAN": {"vacuum_step_hafnia_less_silica_eV": -2.366, "slab_gap_eV": 3.506, "highest_filled_state_shares": {"O": 0.93, "Si": 0.01, "Hf": 0.0, "Y": 0.04, "B": 0.02}, "lowest_empty_state_shares": {"O": 0.4, "Si": 0.0, "Hf": 0.59, "Y": 0.0, "B": 0.0}, "threshold_shift_V": 0.997, "largest_force_left_eV_per_angstrom": 0.091, "dopants": {"B": {"effective_coordination_number": 2.92, "oxygen_bond_angstrom": 1.376, "share_of_its_oxygens_on_Si": 0.5, "share_of_its_oxygens_on_Hf": 0.33}, "Y": {"effective_coordination_number": 3.98, "oxygen_bond_angstrom": 2.176, "share_of_its_oxygens_on_Si": 0.5, "share_of_its_oxygens_on_Hf": 0.38}}, "Si_O_Si_bridges": 41, "oxygens_on_one_Si": 14, "O_O_bonds": 0}, "structure_from_the_learned_potentials": {"cell_angstrom": [10.5, 10.5, 29.0], "elements": "O O Si O O O O Si Si O O Si O O O Si O O Si Si Si O O Si O O O Si O O Si Si O O O O O Si Si O O O Si Si O O Si O O Si O O O O O O O O O Si O Si Si O O O O Si Si O O Si Hf O O O Hf Hf O O O Hf O Hf O Hf Hf O O Hf Hf O O O O Hf O O O O Hf Hf O Hf Hf O O O O O O O O O Hf Hf Hf Hf O O O O O Hf O O Hf O O O O Hf O O O Hf Hf O O O Hf O O O Y O Y Y O O O O B B O O Y O O O O B O B", "tags": "10001011101011000110110111110011001110110101000100010101111001010000100011221212111121222222212221121212211211221112122212211111111212221122122111111111111111111111", "positions_angstrom": [[0.262, 1.262, 12.208], [0.514, 7.755, 8.065], [7.578, 5.099, 6.104], [5.448, 2.96, 7.458], [0.093, 9.328, 10.802], [6.96, 9.418, 5.886], [1.364, 7.182, 11.835], [7.692, 1.97, 14.975], [3.227, 0.158, 9.624], [1.35, 4.02, 5.519], [1.387, 9.675, 13.177], [0.034, 3.964, 6.504], [2.238, 0.451, 10.897], [5.836, 10.388, 12.399], [3.249, 5.728, 5.75], [6.077, 6.374, 8.357], [7.47, 6.648, 5.53], [9.886, 6.703, 9.846], [0.903, 10.373, 11.742], [3.808, 7.034, 6.514], [4.929, 3.489, 11.421], [0.998, 3.938, 14.44], [5.039, 7.69, 5.685], [9.436, 8.195, 10.454], [1.581, 4.701, 11.826], [8.435, 9.011, 9.42], [6.12, 2.408, 11.323], [5.309, 6.297, 11.217], [6.71, 7.757, 7.79], [0.316, 5.029, 7.695], [8.043, 0.088, 9.275], [6.814, 1.129, 11.986], [4.504, 6.445, 7.888], [2.979, 3.756, 7.591], [6.437, 1.894, 16.029], [4.448, 9.781, 10.281], [0.698, 3.781, 17.358], [4.164, 3.02, 8.415], [0.703, 4.49, 15.903], [8.397, 3.438, 15.133], [4.05, 3.232, 5.267], [1.908, 5.888, 9.46], [5.555, 2.891, 5.852], [2.641, 8.936, 13.88], [9.461, 0.794, 8.698], [3.743, 1.508, 8.823], [9.966, 0.881, 7.168], [7.785, 0.634, 10.781], [0.534, 10.145, 6.856], [2.902, 4.169, 5.999], [2.411, 9.718, 8.595], [6.199, 6.091, 9.896], [6.595, 4.036, 5.339], [5.554, 4.905, 12.031], [0.008, 2.388, 6.892], [8.612, 8.006, 11.833], [5.749, 7.805, 11.618], [3.723, 6.344, 11.089], [7.376, 9.296, 16.325], [0.559, 6.25, 8.706], [9.084, 4.483, 5.938], [4.943, 9.203, 11.729], [1.488, 8.949, 7.509], [4.443, 3.753, 9.854], [8.576, 0.774, 6.358], [6.12, 1.372, 5.676], [6.996, 5.216, 7.639], [7.029, 0.372, 6.612], [2.155, 6.042, 11.052], [2.605, 8.134, 6.623], [6.599, 0.377, 8.237], [6.583, 7.89, 6.166], [1.957, 2.021, 18.081], [3.043, 9.073, 20.096], [6.57, 5.548, 23.725], [1.651, 0.3, 21.919], [4.453, 3.816, 19.626], [2.762, 9.047, 22.201], [5.823, 3.808, 18.057], [9.428, 3.799, 21.721], [7.401, 5.445, 16.147], [1.916, 5.664, 18.354], [4.104, 6.553, 15.407], [9.63, 3.761, 19.612], [4.128, 2.05, 23.689], [1.784, 9.052, 18.501], [0.175, 0.297, 23.306], [4.181, 0.301, 21.725], [9.376, 2.05, 23.68], [2.765, 2.05, 22.21], [8.012, 5.548, 22.197], [9.375, 5.553, 23.676], [6.571, 9.043, 23.726], [3.065, 1.958, 19.957], [1.319, 2.048, 23.733], [5.426, 0.295, 23.31], [4.178, 3.797, 21.726], [0.325, 9.09, 19.922], [0.702, 0.242, 18.02], [6.897, 3.796, 21.918], [4.475, 7.288, 19.598], [5.425, 7.295, 23.304], [8.321, 7.286, 18.209], [5.426, 3.796, 23.311], [8.014, 2.047, 22.203], [8.303, 5.507, 20.05], [3.059, 5.647, 20.084], [1.648, 3.798, 21.92], [5.578, 8.999, 19.843], [5.874, 7.299, 17.855], [9.425, 7.297, 21.714], [6.898, 0.297, 21.916], [1.91, 5.692, 16.126], [3.352, 9.672, 15.119], [6.925, 2.128, 18.286], [0.173, 3.798, 23.309], [7.046, 8.967, 18.419], [2.762, 5.55, 22.203], [1.317, 5.551, 23.727], [9.429, 0.302, 21.718], [7.419, 1.63, 13.421], [4.176, 7.296, 21.719], [6.57, 2.044, 23.73], [4.471, 0.3, 19.652], [8.278, 1.95, 19.969], [9.759, 5.288, 15.762], [9.761, 0.348, 19.542], [5.832, 0.299, 18.051], [0.324, 2.168, 19.558], [3.109, 7.362, 18.124], [3.012, 3.905, 18.272], [0.173, 7.298, 23.301], [8.322, 9.145, 20.012], [1.644, 7.298, 21.909], [4.128, 9.046, 23.676], [8.012, 9.047, 22.195], [7.092, 5.508, 18.329], [8.407, 0.238, 17.859], [6.896, 7.297, 21.908], [1.32, 9.045, 23.726], [9.735, 7.286, 19.594], [9.377, 9.049, 23.671], [4.126, 5.551, 23.681], [2.75, 2.038, 16.291], [0.423, 6.007, 13.318], [7.303, 7.532, 13.779], [6.205, 7.242, 15.469], [1.735, 2.737, 12.718], [3.236, 0.137, 18.038], [3.756, 8.794, 12.733], [2.056, 7.455, 14.522], [3.796, 2.886, 12.367], [8.238, 7.156, 12.868], [8.474, 4.71, 15.66], [5.598, 5.589, 19.78], [0.633, 7.391, 18.086], [4.354, 0.742, 16.135], [0.33, 5.416, 19.615], [8.338, 3.752, 18.092], [8.663, 0.748, 15.534], [8.899, 5.978, 13.012], [8.18, 10.396, 16.474], [5.595, 2.062, 19.836], [2.797, 6.591, 15.354]]}, "structure_after_r2SCAN": {"cell_angstrom": [10.5, 10.5, 29.0], "elements": "O O Si O O O O Si Si O O Si O O O Si O O Si Si Si O O Si O O O Si O O Si Si O O O O O Si Si O O O Si Si O O Si O O Si O O O O O O O O O Si O Si Si O O O O Si Si O O Si Hf O O O Hf Hf O O O Hf O Hf O Hf Hf O O Hf Hf O O O O Hf O O O O Hf Hf O Hf Hf O O O O O O O O O Hf Hf Hf Hf O O O O O Hf O O Hf O O O O Hf O O O Hf Hf O O O Hf O O O Y O Y Y O O O O B B O O Y O O O O B O B", "tags": "10001011101011000110110111110011001110110101000100010101111001010000100011221212111121222222212221121212211211221112122212211111111212221122122111111111111111111111", "positions_angstrom": [[0.223, 1.248, 12.117], [0.514, 7.755, 8.065], [7.578, 5.099, 6.104], [5.448, 2.96, 7.458], [0.151, 9.318, 10.701], [6.96, 9.418, 5.886], [1.404, 7.179, 11.768], [7.873, 2.052, 14.759], [3.237, 0.16, 9.604], [1.35, 4.02, 5.519], [1.385, 9.677, 13.111], [0.034, 3.964, 6.504], [2.256, 0.486, 10.884], [5.829, 10.441, 12.374], [3.249, 5.728, 5.75], [6.077, 6.374, 8.357], [7.47, 6.648, 5.53], [9.895, 6.673, 9.836], [0.896, 10.372, 11.677], [3.808, 7.034, 6.514], [4.961, 3.5, 11.376], [1.076, 3.853, 14.268], [5.039, 7.69, 5.685], [9.478, 8.198, 10.382], [1.646, 4.699, 11.7], [8.461, 8.988, 9.354], [6.141, 2.419, 11.185], [5.354, 6.316, 11.203], [6.71, 7.757, 7.79], [0.316, 5.029, 7.695], [8.049, 0.063, 9.229], [6.823, 1.151, 11.88], [4.504, 6.445, 7.888], [2.979, 3.756, 7.591], [6.657, 1.961, 15.85], [4.468, 9.791, 10.242], [0.84, 3.744, 17.173], [4.164, 3.02, 8.415], [0.839, 4.45, 15.717], [8.559, 3.522, 14.88], [4.05, 3.232, 5.267], [1.956, 5.948, 9.39], [5.555, 2.891, 5.852], [2.646, 8.948, 13.802], [9.461, 0.794, 8.698], [3.743, 1.508, 8.823], [9.966, 0.881, 7.168], [7.794, 0.578, 10.736], [0.534, 10.145, 6.856], [2.902, 4.169, 5.999], [2.411, 9.718, 8.595], [6.249, 6.095, 9.893], [6.595, 4.036, 5.339], [5.57, 4.914, 12.014], [0.008, 2.388, 6.892], [8.702, 8.019, 11.783], [5.787, 7.837, 11.589], [3.776, 6.387, 11.044], [7.608, 9.382, 16.061], [0.559, 6.25, 8.706], [9.084, 4.483, 5.938], [4.971, 9.231, 11.685], [1.488, 8.949, 7.509], [4.427, 3.787, 9.836], [8.576, 0.774, 6.358], [6.12, 1.372, 5.676], [6.996, 5.216, 7.639], [7.029, 0.372, 6.612], [2.22, 6.064, 10.974], [2.605, 8.134, 6.623], [6.599, 0.377, 8.237], [6.583, 7.89, 6.166], [2.21, 2.069, 17.844], [3.323, 9.134, 19.802], [6.875, 5.62, 23.442], [1.956, 0.372, 21.636], [4.706, 3.892, 19.341], [3.067, 9.119, 21.918], [6.061, 3.891, 17.798], [9.733, 3.87, 21.438], [7.572, 5.508, 15.916], [2.178, 5.749, 18.098], [4.2, 6.519, 15.13], [9.921, 3.818, 19.301], [4.432, 2.122, 23.406], [2.052, 9.129, 18.192], [0.48, 0.368, 23.023], [4.486, 0.372, 21.442], [9.681, 2.121, 23.397], [3.07, 2.121, 21.927], [8.317, 5.619, 21.914], [9.68, 5.624, 23.393], [6.876, 9.115, 23.442], [3.344, 2.032, 19.693], [1.624, 2.12, 23.45], [5.731, 0.366, 23.027], [4.483, 3.869, 21.443], [0.615, 9.16, 19.63], [0.953, 0.319, 17.74], [7.202, 3.867, 21.635], [4.746, 7.368, 19.318], [5.73, 7.366, 23.02], [8.579, 7.355, 17.943], [5.731, 3.868, 23.028], [8.318, 2.118, 21.92], [8.594, 5.566, 19.77], [3.343, 5.73, 19.806], [1.953, 3.87, 21.637], [5.867, 9.067, 19.589], [6.117, 7.379, 17.609], [9.73, 7.368, 21.431], [7.203, 0.368, 21.633], [2.069, 5.624, 15.903], [3.336, 9.669, 15.07], [7.167, 2.204, 18.019], [0.478, 3.869, 23.026], [7.32, 9.045, 18.153], [3.067, 5.621, 21.92], [1.622, 5.622, 23.444], [9.734, 0.373, 21.435], [7.49, 1.706, 13.249], [4.481, 7.367, 21.436], [6.875, 2.116, 23.446], [4.749, 0.36, 19.377], [8.557, 2.023, 19.685], [9.937, 5.324, 15.582], [10.036, 0.417, 19.264], [6.089, 0.347, 17.794], [0.604, 2.212, 19.352], [3.375, 7.422, 17.834], [3.227, 3.976, 18.021], [0.478, 7.369, 23.018], [8.611, 9.218, 19.736], [1.95, 7.37, 21.626], [4.433, 9.117, 23.393], [8.317, 9.118, 21.912], [7.355, 5.572, 18.084], [8.672, 0.3, 17.589], [7.201, 7.369, 21.625], [1.624, 9.116, 23.442], [10.01, 7.362, 19.306], [9.682, 9.12, 23.388], [4.431, 5.622, 23.398], [3.001, 2.108, 16.056], [0.453, 5.963, 13.192], [7.36, 7.514, 13.65], [6.248, 7.234, 15.29], [1.768, 2.695, 12.505], [3.492, 0.222, 17.784], [3.775, 8.829, 12.675], [2.102, 7.444, 14.394], [3.859, 2.852, 12.329], [8.303, 7.132, 12.761], [8.638, 4.777, 15.429], [5.87, 5.667, 19.524], [0.896, 7.465, 17.801], [4.545, 0.774, 15.847], [0.604, 5.493, 19.347], [8.576, 3.819, 17.821], [8.882, 0.852, 15.278], [8.93, 5.934, 12.904], [8.416, 10.473, 16.203], [5.855, 2.135, 19.56], [2.894, 6.556, 15.13]]}, "run_times": ["melt and quench of 2 cells with the learned potential PET-MAD, 64 runs (164 atoms): 2,114 to 5,485 s each on 4 vCPUs (AMD EPYC, Intel Xeon).", "r²SCAN relaxation, 128 runs (164 atoms): 118 to 1,173 s each on 16 vCPUs (AMD EPYC, Intel Xeon).", "HSE06 single point, 4 runs (164 atoms): 602 to 1,145 s each on 16 vCPUs (Intel Xeon)."]}